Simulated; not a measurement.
{"formula": "LaNbRu", "space_group": "P4/nmm", "property": "electric field gradients and quadrupole couplings", "method": {"name": "r²SCAN", "program": "dft", "known_error": "In our tests on 74 crystals, 83 quadrupole couplings of various elements lay typically 10% from the measured ones, and within 25% four times in five, though small ones can be far off."}, "notes": ["The gradients are for atoms at rest. Vzz is the tensor's principal value of largest size. A coupling is the size of eQVzz/h, for the isotope's tabulated quadrupole moment Q (Stone, IAEA, INDC(NDS)-0833, 2021)."], "caution": "Some of these results are doubtful; see the notes after them.", "structure": {"origin_choice": 2, "cell": {"a": 4.561, "c": 6.667}, "sites": [["La", "2c", 0.25, 0.25, 0.3666], ["Nb", "2a", 0.75, 0.25, 0], ["Ru", "2c", 0.25, 0.25, 0.8185]], "relaxed_in": "r²SCAN", "starting_structure": "a calculated one from the Open Quantum Materials Database"}, "values": {"sites": {"La": {"Vzz_1e21_V_per_m2": 1.8, "asymmetry": 0.0, "isotope": "139La", "quadrupole_coupling_size_MHz": 8.94, "highest_NQR_line_MHz": 1.92}, "Nb": {"Vzz_1e21_V_per_m2": 7.37, "asymmetry": 0.0, "Vzz_axis": "along c", "isotope": "93Nb", "quadrupole_coupling_size_MHz": 57.1, "highest_NQR_line_MHz": 9.51}, "Ru": {"Vzz_1e21_V_per_m2": 2.33, "asymmetry": 0.0, "isotope": "101Ru", "quadrupole_coupling_size_MHz": 25.9, "highest_NQR_line_MHz": 7.77}}}, "ground_state": {"method": "r²SCAN", "program": "dft", "energy_above_hull_meV_per_atom": 87, "magnetic_order": "none"}, "notes_on_the_results": {"notes": ["By Löwdin's projections, Nb's d orbitals hold 4.22 electrons, and dxy + dx²−y² − (dxz + dyz)/2 − dz² is +0.05, with z along the axis of Vzz. These counts move charge from anions to cations, so they compare only between sites with like neighbours, and to about 0.03 electron. A positive imbalance makes Vzz more positive, but uneven p orbitals, which aren't counted, often outweigh it.", "At La and Ru, a coarser mesh of k-points may change the gradient by up to a quarter, or by 0.04 × 10²¹ V/m² where it is small."]}, "run_times": {"this_property": ["r²SCAN single point with electric field gradients (6 atoms, 2,916 k-points): 17 s on 16 vCPUs (Intel Xeon).", "r²SCAN single point with electric field gradients (6 atoms, 1,372 k-points): 34 s on 4 vCPUs (Intel Xeon).", "r²SCAN single point (6 atoms, 640 k-points): 39 s on 4 vCPUs (Intel Xeon).", "Together these used 9.4 vCPU-minutes."]}}